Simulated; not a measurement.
{"conductor": "CuAl2 (θ phase)", "boundary": "Σ5 (310)[001] symmetric tilt boundary", "disorientation_deg": 36.9, "guest": "S in place of Al", "series": ["The resistance that guests add to the Σ5 (310)[001] symmetric tilt boundary of CuAl2 (θ phase)", "The resistance that S adds to conductors' grain boundaries"], "method": "Landauer transmission at zero bias between two semi-infinite perfect crystals, from plane-wave PAW DFT in our DFT code, in r²SCAN, PBEsol and LAK (the meta-GGA of Lebeda, Aschebrock and Kümmel), all on one structure. The junction's potential comes from a slab of 162 atoms, with about 15 Å or more of each crystal, k-points that span 38 Å or more, a Gaussian smearing of 0.1 eV and no search for lower electronic states. Each crystal's potential comes from a bulk run of its own. The plane waves fade out smoothly around 450 eV in r²SCAN, 360 eV in PBEsol and 570 eV in LAK. The conductance per area, G, is averaged over the electrons' energies at 300 K, with the atoms at rest, and is summed over 1,113 inequivalent k-points in r²SCAN, which the program refined. With G₁ and G₂ the perfect crystals' ballistic conductances, the specific resistance is 1/G − (1/G₁ + 1/G₂)/2, a formula that takes the arriving electrons' directions to be randomised. 1 fΩ m² is 10⁻¹⁵ Ω m². Those sizes and methods are of the cell with 2.2 guests per nm². The clean boundary has the same cutoffs, in its own repeat.", "structure_found_by": "The clean boundary is flat, ordered and at 0 K. 829 trials on interatomic potentials, ranked by the learned potential PET-MAD, proposed its forms, at the crystal's own composition. r²SCAN relaxed the best in a periodic bicrystal, whose boundaries are about 13 Å apart, and this is the lowest that ended soundly, or the simplest that ties with it. It was then set between two perfect crystals at r²SCAN's lattice, which were held at the offset of that bicrystal's grains, and r²SCAN relaxed the 21 Å between them again, in a slab with about 7 Å or more of each. At 1.1 guests per nm², a learned potential proposed the guest's sites, r²SCAN relaxed 7 of them, and the lowest sound one was taken. Each denser cell starts from that site in a smaller repeat, with no new search, so it needn't be the lowest form at its coverage, and whether it would form wasn't calculated. Every cell was relaxed as a bicrystal with guests at one of its two boundaries, whose grains could part and slide, and then between perfect crystals as the clean one was. The guests are an ordered array, and not a random one. The dilute guest had no moment over 0.1 μB, so no cell has spin.", "tests": "On 15 ordered grain boundaries in 11 conductors, 25 Å of each crystal in the slab changed the resistance by at most 0.5%. Relaxing a region about 10 Å thicker around each of those boundaries changed its resistance by at most 2%. As a second code, SIESTA with TBtrans repeated 200 of our smaller ordered boundaries in PBEsol, on the same structures and by the same formula. Of those, 95 had a guest, and 183 were drawn at random. It gave no result on 2 more. Our DFT code's whole resistance differed from SIESTA's by a median 1.3%, and by at most 20%. In seven null tests, in which the guest was the host's own atom in a shaken supercell, the resistance came within 1.5% of the clean boundary's, and our margin for a real change is twice that. Without the refined run, what the guests add in the main method moved by a median 0.2% of the clean boundary's resistance, and by at most 3%, in 51 cells of 19 cases. A null test at copper's coherent twin was then 3.6% off, so without that run the margin is 7% at a boundary that reflects under a tenth.", "lab_check": "We found no usable measurement of what a known amount of an impurity adds to a boundary's resistance. On elemental metals' clean boundaries this method missed its lab check, as in earlier studies, since real polycrystals resisted up to several times as much.", "doubts": ["Some of these results are doubtful; see the notes after them."], "the_dilute_site": {"about": "In r²SCAN, PBEsol and RPBE, on r²SCAN's structures, scaled to each method's lattice, at a fixed length and at 0 K. A negative energy favours the boundary over the guest's lowest such site in the bulk. In 20 tests, twice the area moved such an energy by about 0.04 eV on average (3 to 6% of the mean size), and by 0.2 eV at most. The lab check above isn't of these energies.", "sort": "in place of Al", "distance_from_the_boundary's_plane_A": 0.01, "segregation_energy_eV": {"r²SCAN": -1.02, "PBEsol": -1.05, "RPBE": -0.96}}, "by_coverage": [{"guests_per_nm2": 1.1, "guests'_spacing_along_their_rows_and_between_those_A": [9.6, 9.5], "doubts": ["Some of these results are doubtful; see the notes after them."], "results": {"r²SCAN": {"specific_resistance_fOhm_m2": 0.687, "conductance_per_fOhm_m2": 0.5661, "perfect_crystal's_ballistic_conductance_per_fOhm_m2": 0.926, "percent_of_channels_reflected": 38.9, "program's_estimate_of_the_k_sum's_error_in_the_conductance_percent": 0.8}, "PBEsol": {"specific_resistance_fOhm_m2": 0.637, "conductance_per_fOhm_m2": 0.5943, "perfect_crystal's_ballistic_conductance_per_fOhm_m2": 0.957, "percent_of_channels_reflected": 37.9, "program's_estimate_of_the_k_sum's_error_in_the_conductance_percent": 0.7}, "LAK": {"specific_resistance_fOhm_m2": 0.717, "conductance_per_fOhm_m2": 0.5508, "perfect_crystal's_ballistic_conductance_per_fOhm_m2": 0.91, "percent_of_channels_reflected": 39.5, "program's_estimate_of_the_k_sum's_error_in_the_conductance_percent": 0.8}}, "clean_boundary's_specific_resistance_fOhm_m2": {"r²SCAN": 0.502, "PBEsol": 0.447, "LAK": 0.524}, "added_resistance_fOhm_m2": {"r²SCAN": 0.185, "PBEsol": 0.19, "LAK": 0.193}, "added_as_percent_of_the_clean": {"r²SCAN": 37, "PBEsol": 43, "LAK": 37}, "agreement": "All 3 methods with a value have it raise the resistance, by 37% to 43%.", "in_r²SCAN": {"guest's_neighbours_within_1.25_times_its_shortest_bonds_A": {"Al": [2.37, 2.37, 2.51, 2.52, 2.81, 2.82]}, "widening_over_the_clean_boundary_A": 0.0, "grains'_slide_from_the_start_A": 0.0, "largest_change_in_a_distance_under_3.5_A_from_the_start_A": 0.05, "guest's_Bader_charge_e": -1.78}, "notes_on_the_results": {"doubts": ["In r²SCAN and PBEsol and LAK this cell or the clean one lacks the second, refined self-consistent run, so their difference is less sure."]}}, {"guests_per_nm2": 2.2, "guests'_spacing_along_their_rows_and_between_those_A": [4.8, 9.5], "doubts": ["Some of these results are doubtful; see the notes after them."], "results": {"r²SCAN": {"specific_resistance_fOhm_m2": 0.839, "conductance_per_fOhm_m2": 0.5205, "perfect_crystal's_ballistic_conductance_per_fOhm_m2": 0.924, "percent_of_channels_reflected": 43.7, "program's_estimate_of_the_k_sum's_error_in_the_conductance_percent": 0.8}, "PBEsol": {"specific_resistance_fOhm_m2": 0.783, "conductance_per_fOhm_m2": 0.5465, "perfect_crystal's_ballistic_conductance_per_fOhm_m2": 0.955, "percent_of_channels_reflected": 42.8, "program's_estimate_of_the_k_sum's_error_in_the_conductance_percent": 0.7}, "LAK": {"specific_resistance_fOhm_m2": 0.88, "conductance_per_fOhm_m2": 0.5047, "perfect_crystal's_ballistic_conductance_per_fOhm_m2": 0.908, "percent_of_channels_reflected": 44.4, "program's_estimate_of_the_k_sum's_error_in_the_conductance_percent": 0.8}}, "clean_boundary's_specific_resistance_fOhm_m2": {"r²SCAN": 0.502, "PBEsol": 0.447, "LAK": 0.524}, "added_resistance_fOhm_m2": {"r²SCAN": 0.337, "PBEsol": 0.336, "LAK": 0.356}, "added_as_percent_of_the_clean": {"r²SCAN": 67, "PBEsol": 75, "LAK": 68}, "agreement": "All 3 methods with a value have it raise the resistance, by 67% to 75%.", "in_r²SCAN": {"guest's_neighbours_within_1.25_times_its_shortest_bonds_A": {"Al": [2.34, 2.34, 2.61, 2.61]}, "widening_over_the_clean_boundary_A": 0.04, "grains'_slide_from_the_start_A": 0.01, "largest_change_in_a_distance_under_3.5_A_from_the_start_A": 0.5, "guest's_Bader_charge_e": -1.71}, "notes_on_the_results": {"doubts": ["In r²SCAN and PBEsol and LAK this cell or the clean one lacks the second, refined self-consistent run, so their difference is less sure."]}}], "the_boundary": {"about": "In r²SCAN, for the clean boundary in the periodic bicrystal. A bond joins unlike atoms within 3.2 Å. An atom is disturbed if its neighbours lie, as a root mean square, over a tenth of the shortest bond from their places in either grain.", "lattice_constants_A": [6.001, 6.001, 4.8], "energy_J_m2": 0.273, "excess_volume_A3_per_A2": 0.07, "repeat's_area_A2": 45.5, "the_boundary's_plane_is": "a mirror", "disturbed_atoms_per_nm2": 22.0, "net_bonds_missing_per_nm2": 0.0, "shortest_distances_A": {"bicrystal": {"Al–Al": 2.64, "Al–Cu": 2.38, "Cu–Cu": 2.35}, "bulk": {"Al–Al": 2.7, "Al–Cu": 2.56, "Cu–Cu": 2.4}}}, "structure_at_2.2_guests_per_nm2": {"guest's_place_among_the_atoms_between_counted_from_0": 35, "repeat_in_the_plane_A": [[4.7997, 0.0, 0.0], [2.3999, 9.4891, 0.0]], "lower_crystal": {"fills_the_heights_below_A": 2.878, "vectors_A": [[4.7997, 0.0, 0.0], [-2.3999, 9.4891, 0.0], [-2.3999, 3.7956, 1.8978]], "atoms_A": [["Cu", 5.997, 8.538, 3.827], ["Cu", 8.397, 8.538, 3.827], ["Al", 4.798, 5.087, 5.985], ["Al", 7.197, 10.092, 5.465], ["Al", 4.798, 8.278, 6.069], ["Al", 7.197, 6.9, 5.38]]}, "atoms_between_A": [["Al", 4.798, 3.104, 3.486], ["Al", 4.798, 6.306, 3.547], ["Cu", 5.998, 8.541, 3.821], ["Cu", 3.598, 8.541, 3.822], ["Al", 2.398, 1.288, 4.092], ["Al", 2.398, 4.485, 4.174], ["Al", 2.398, 6.907, 5.369], ["Al", 4.797, 0.603, 5.465], ["Cu", 1.199, 2.842, 5.724], ["Cu", 3.596, 2.842, 5.724], ["Al", 4.797, 5.081, 5.968], ["Al", 4.797, 8.289, 6.063], ["Al", 2.398, 1.203, 7.279], ["Al", 2.397, 4.404, 7.345], ["Cu", 3.599, 6.648, 7.594], ["Cu", 5.996, 6.648, 7.594], ["Al", 2.398, 8.885, 7.865], ["Al", 4.797, 2.548, 7.957], ["Al", 4.798, 5.002, 9.12], ["Al", 4.798, 8.167, 9.237], ["Cu", 3.589, 0.917, 9.539], ["Cu", 1.206, 0.917, 9.539], ["Al", 2.398, 3.198, 9.733], ["Al", 2.398, 6.383, 9.81], ["Al", 4.798, 2.579, 10.956], ["Al", 2.398, 8.781, 11.125], ["Cu", 3.585, 4.778, 11.342], ["Cu", 1.211, 4.778, 11.342], ["Al", 4.798, 6.918, 11.694], ["Al", 2.398, 0.49, 11.756], ["Al", 2.398, 5.955, 13.364], ["Al", 4.798, 3.998, 13.364], ["Al", 4.798, 1.154, 13.364], ["Cu", 6.009, 8.342, 13.364], ["Cu", 3.587, 8.341, 13.364], ["S", 2.397, 2.188, 13.364], ["Al", 2.398, 0.49, 14.972], ["Al", 4.798, 6.919, 15.034], ["Cu", 1.211, 4.778, 15.385], ["Cu", 3.585, 4.778, 15.385], ["Al", 2.398, 8.781, 15.602], ["Al", 4.798, 2.579, 15.771], ["Al", 2.398, 6.384, 16.917], ["Al", 2.398, 3.198, 16.994], ["Cu", 1.206, 0.917, 17.188], ["Cu", 3.589, 0.917, 17.188], ["Al", 4.797, 8.168, 17.491], ["Al", 4.798, 5.003, 17.607], ["Al", 4.798, 2.549, 18.77], ["Al", 2.398, 8.886, 18.863], ["Cu", 5.997, 6.649, 19.134], ["Cu", 3.599, 6.649, 19.134], ["Al", 2.398, 4.405, 19.382], ["Al", 2.398, 1.204, 19.448], ["Al", 4.798, 8.291, 20.664], ["Al", 4.798, 5.083, 20.76], ["Cu", 3.596, 2.843, 21.003], ["Cu", 1.199, 2.843, 21.003], ["Al", 4.798, 0.605, 21.262], ["Al", 2.398, 6.908, 21.358], ["Al", 2.398, 4.487, 22.553], ["Al", 2.398, 1.289, 22.636], ["Cu", 3.598, 8.542, 22.906], ["Cu", 5.998, 8.542, 22.906], ["Al", 4.798, 6.307, 23.18], ["Al", 4.798, 3.106, 23.241]], "upper_crystal": {"fills_the_heights_above_A": 23.849, "vectors_A": [[-4.7997, 0.0, 0.0], [2.3999, -9.4891, 0.0], [2.3999, -3.7956, 1.8978]], "atoms_A": [["Cu", 1.198, 0.949, 17.207], ["Cu", -1.202, 0.949, 17.207], ["Al", 2.398, 4.4, 19.365], ["Al", -0.002, -0.604, 18.845], ["Al", 2.398, 1.209, 19.449], ["Al", -0.002, 2.587, 18.76]]}}, "notes_on_the_results": {"doubts": ["Its disturbed atoms lie in separate layers, or spread over more than 9 Å, so it may include a fault beside the named boundary, and its values are those of the whole."]}, "run_times": ["r²SCAN relaxation between two leads, in our DFT code (114 atoms): 16 s on one H200.", "r²SCAN relaxation of a bicrystal and its third vector, in our DFT code, 2 runs (84 to 168 atoms): 76 to 132 s each on 32 vCPUs (AMD EPYC 9755).", "r²SCAN relaxation of a bicrystal and its third vector, in our DFT code, 2 runs (84 to 168 atoms): 10 to 11 s each on one H100.", "r²SCAN relaxation between two leads, in our DFT code, 2 runs (114 to 228 atoms): 123 to 196 s each on 32 vCPUs (AMD EPYC 9755).", "r²SCAN transmission in our DFT code, 2 runs (162 to 324 atoms): 82 to 447 s each on one H100.", "PBEsol transmission in our DFT code (324 atoms): 260 s on one H100.", "LAK transmission in our DFT code, 2 runs (162 to 324 atoms): 117 to 470 s each on one H100.", "PBEsol transmission in our DFT code, 2 runs (162 atoms): 914 to 1,264 s each on 32 vCPUs (AMD EPYC, AMD EPYC 9755).", "r²SCAN transmission in our DFT code (162 atoms): 1,613 s on 32 vCPUs (AMD EPYC).", "LAK transmission in our DFT code (162 atoms): 3,026 s on 32 vCPUs (AMD EPYC)."]}